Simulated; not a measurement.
{"formula": "Eu2DyNbO6", "space_group": "I4/m", "property": "relaxed structure and formation energy", "method": {"name": "r²SCAN", "program": "our DFT code", "known_error": "On compounds of trivalent lanthanides with 4f in the core in our tests, it missed measured volumes by 1.5% and five formation enthalpies by 0.1 eV per atom on average. Its competing phases and elements may have used any of our builds. Put on one zero, their energies agreed within 0.13 meV per atom in nine of ten, but about one magnetic run in fifty ended in another state."}, "notes": ["A learned potential took the relaxation's first steps, and DFT finished it. No distortion of lower symmetry was looked for, except any that an order of spins or orbitals brings, so the crystal may be unstable against one.", "The hull is built from a list of measured and predicted phases of these elements, in the same method. Most of those were relaxed by a learned potential and then loosely by DFT, which in a few left the potential's cell as it was.", "A label such as O1 counts that element's sites, in the structure's order.", "Dy is calculated as trivalent, with its 4f electrons held in the core, so their moment and levels are left out. Its PAW file is pslibrary's, regenerated with an added f projector that was set by agreement with VASP.", "r²SCAN can choose the wrong magnetic order, or give one to a crystal that really has none."], "caution": "Some of these results are doubtful; see the notes after them.", "structure": {"cell": {"a": 5.762, "c": 8.41}, "sites": [["Eu", "4d", 0, 0.5, 0.25], ["Dy", "2a", 0, 0, 0], ["Nb", "2b", 0, 0, 0.5], ["O", "4e", 0, 0, 0.2624], ["O", "8h", 0.1954, 0.3346, 0]], "relaxed_in": "r²SCAN", "before_relaxation": {"source": "a calculated one from the Open Quantum Materials Database", "space_group": "I4/m", "cell": {"a": 5.691, "c": 8.358}, "sites": [["Eu", "4d", 0, 0.5, 0.25], ["Dy", "2a", 0, 0, 0], ["Nb", "2b", 0, 0, 0.5], ["O", "4e", 0, 0, 0.2612], ["O", "8h", 0.1853, 0.3425, 0]]}}, "values": {"formation_energy_eV_per_atom": -3.349, "energy_above_hull_meV_per_atom": 23, "band_gap_eV": 0.32, "gap_is_direct": true, "least_direct_gap_eV": 0.32, "density_g_per_cm3": 7.79, "volume_Å3_per_atom": 13.96, "magnetic_order_without_the_4f_moments_of_Dy": "ferromagnetic", "kind_of_order_is_decided_in_this_method": true, "net_moment_without_the_4f_moments_of_Dy_μB_per_formula_unit": 14.0, "dimensions_of_bonding": 3, "is_polar": false, "nearest_neighbours_Å": {"Nb–O": 2.0, "Dy–O": 2.21, "Eu–O": 2.57}, "neighbours": {"Eu": "8 O (4 at 2.57 and 4 at 2.88 Å) [4 more O at 3.35 Å]", "Dy": "6 O (2 at 2.21 and 4 at 2.23 Å) [DyO₆ octahedron]", "Nb": "6 O at 2.00 Å [NbO₆ octahedron]", "O1": "1 Nb at 2.00 Å, 1 Dy at 2.21 Å and 4 Eu at 2.88 Å", "O2": "1 Nb at 2.00 Å, 1 Dy at 2.23 Å and 2 Eu at 2.57 Å"}, "shortest_distances_of_other_pairs_Å": {"Eu–Dy": 3.57, "Eu–Nb": 3.57}, "lowest_mixture_of_other_formulas": [{"formula": "Eu3NbO6", "space_group": "P2_1/c", "share_of_atoms": 0.538, "formation_energy_eV_per_atom": -3.247, "structure_is_from": "the Materials Project"}, {"formula": "Dy2O3", "space_group": "Ia-3", "share_of_atoms": 0.25, "formation_energy_eV_per_atom": -3.911, "structure_is_from": "the Materials Project"}, {"formula": "Eu7Nb6O21", "space_group": "R-3", "share_of_atoms": 0.131, "formation_energy_eV_per_atom": -3.163, "structure_is_by_analogy": true}, {"formula": "EuNb2O4", "space_group": "Pbcm", "share_of_atoms": 0.081, "formation_energy_eV_per_atom": -2.871, "structure_is_by_analogy": true}], "energy_above_that_mixture_meV_per_atom": 23}, "notes_on_the_results": {"notes": ["Through its 8 O, Eu shares edges with 6 Eu, 4 Dy and 4 Nb, and corners with 4 Eu. Through its 6 O, Dy shares edges with 8 Eu, and corners with 6 Nb. Through its 6 O, Nb shares edges with 8 Eu, and corners with 6 Dy.", "The formation energy is relative to distorted bcc Eu (antiferromagnetic in r²SCAN), hcp Dy (taken without spin, though weak 5d moments would lower that metal by about 20 meV per atom in r²SCAN with 4f frozen), bcc Nb and O₂ molecules.", "Another structure of this formula, one built by analogy with a form of Ba₂DyNbO₆, in space group Fm-3m, lies 77 meV per atom above the crystal.", "Holding 4f in the core leaves false steps in formation energy from one lanthanide to the next. In our tests against measurement, and relative to La₂O₃, the sesquioxides in plain r²SCAN are bound too weakly by 0.4 eV for each Pr, 0.25 for Nd and 0.1 for Sm, and too strongly by up to 0.1 for Tb to Er and 0.2 for Tm. Gd's and Lu's, with 4f in the valence, are 0.15 and 0.2 too weak on that scale. The steps are smaller in alloys. The energy above the hull mostly cancels these steps. r²SCAN can make the volume of a compound of divalent Eu 5% too small. A frozen 4f shell overstates the lanthanides' contraction. In our r²SCAN tests against measured cells, insulators' volumes were typically 2% too large with Pr or Nd and 1 to 2% too small with Dy to Tm, against 0.5% too large with Y, La or Lu.", "Going by its formulas, the lowest mixture of competing phases holds more trivalent Eu than the crystal does. r²SCAN binds that ion too weakly, and so puts the crystal too low against that mixture.", "The band gap is direct, at Γ. Both edges of the gap belong to the majority spin. r²SCAN puts europium's filled 4f states too high, so the real gap may be much wider than r²SCAN's."]}, "run_times": {"relaxation_and_ground_state": ["The learned potential PET-OMat, first guess at the structure, which DFT may not use (10 atoms): 10 s on 4 vCPUs (AMD EPYC).", "Our DFT code, r²SCAN single point, 7 runs (spin-polarised): from 10 s (10 atoms, 4×4×4 k-mesh) to 38 s (20 atoms, 64 k-points, light settings) on 4 vCPUs (Intel Xeon), summing to 3.0 min.", "Our DFT code, r²SCAN single point, 8 runs (spin-polarised): from 11 s (20 atoms, 64 k-points, light settings) to 47 s (20 atoms, 256 k-points) on 16 vCPUs (Intel Xeon), summing to 2.8 min.", "Our DFT code, r²SCAN relaxation (10 atoms, 5×5×5 k-mesh, spin-polarised, 5 steps): 20 s on 16 vCPUs (Intel Xeon).", "Our DFT code, r²SCAN single point with band energies, 2 runs (10 atoms, 8×8×8 k-mesh, spin-polarised): 15 s (bands at 3 k-points) and 23 s (bands at 126 k-points) on 16 vCPUs (Intel Xeon).", "Together these used 73 vCPU-minutes."]}}